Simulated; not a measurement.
{"formula": "ZnCO3", "space_group": "R-3c", "property": "relaxed structure and ground state", "method": {"name": "rev-vdW-DF2", "program": "VASP 6.6.1", "in_general": "The crystal is relaxed with density functional theory in VASP, a plane-wave PAW code, using rev-vdW-DF2, a nonlocal van der Waals functional, with spin. DFT starts from a learned potential's guess (PET-MAD or PET-OMat) where that lies near the starting structure, and from the starting structure too where the guess goes far. A few collinear magnetic orders are tried wherever a moment survives, and the relaxation keeps the starting symmetry unless such an order lowers it. All this is at 0 K, for perfectly ordered crystals, without zero-point energy, spin–orbit coupling or a Hubbard U. VASP gives the energies, forces and stresses, and our own optimiser moves the atoms and the cell, with the stress corrected for the finite cutoff."}, "structure": {"cell": {"a": 4.686, "c": 14.987}, "sites": [["Zn", "6b", 0, 0, 0], ["C", "6a", 0, 0, 0.25], ["O", "18e", 0.2762, 0, 0.25]], "relaxed_in": "rev-vdW-DF2", "starting_structure": "a measured one from the Crystallography Open Database", "before_relaxation": {"space_group": "R-3c", "cell": {"a": 4.653, "c": 15.025}, "sites": [["Zn", "6b", 0, 0, 0], ["C", "6a", 0, 0, 0.25], ["O", "18e", 0.2764, 0, 0.25]]}}, "values": {"volume_Å3_per_atom": 9.5, "density_g_per_cm3": 4.38, "formation_energy_eV_per_atom": -1.525, "band_gap_eV": 3.66, "least_direct_gap_eV": 4.6, "magnetic_order": "none"}, "measured": ["Measured at an unlisted temperature: a = 4.653 Å and c = 15.025 Å (American Mineralogist 46, 1283, 1961; COD 9000099). The relaxed volume is 1.2% larger. In the measured cell, the relaxed fractional coordinates put every atom within 0.01 Å of its measured place."], "notes_on_the_results": {"notes": ["Relaxed ZnCO₃: space group R-3c, 10 atoms in the primitive cell, 9.50 Å³ per atom, 4.38 g/cm³", "Neighbours: Zn has 6 O at 2.12 Å [ZnO₆ octahedron]. C has 3 O at 1.29 Å. O has 1 C at 1.29 Å and 2 Zn at 2.12 Å. The shortest Zn–Zn distance is 3.68 Å.", "Formation energy: −1.525 eV per atom, from hcp Zn (space group P6_3/mmc), graphite (space group P6_3/mmc) and O₂ molecules.", "Magnetism: no moments survive from a start with parallel spins.", "Band gap (rev-vdW-DF2): 3.66 eV, indirect, from the zone-boundary point k = (0, 0.5, 1) to a point near k = (0, 0, 1). The least direct gap is 4.60 eV, at a point near k = (0, 0, 0.59). Here k is in the reciprocal axes of the conventional cell."]}, "run_times": {"this_calculation": ["VASP, rev-vdW-DF2 single point, 2 runs (10 atoms): 34 s (4×4×4 k-mesh, spin-polarised, light settings) and 34 s (200 k-points) on 16 vCPUs (AMD EPYC).", "The learned potential PET-OMat, finite-difference Hessian to precondition DFT's relaxation (10 atoms): 16 s on 4 vCPUs (AMD EPYC).", "VASP, rev-vdW-DF2 relaxation (10 atoms, 4×4×4 k-mesh, 3 steps): 51 s on 16 vCPUs (AMD EPYC).", "VASP, rev-vdW-DF2 single point with band energies (10 atoms, 108 k-points, bands at 138 k-points): 70 s on 16 vCPUs (AMD EPYC).", "Together these used 51 vCPU-minutes."]}}